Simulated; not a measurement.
{"material": "amorphous SiO₂/largely crystalline HfO₂ with an oxide layer of 50% La and 50% Mg", "family": "dipole layers between amorphous silica and largely crystalline hafnia", "design": {"dopant": "La", "codopant": "Mg", "share": 50}, "added_cations_1e14_per_cm2": {"La": 3.63, "Mg": 3.63}, "method": "Learned potentials made this structure. NEP89 quenched the two films, and PET-MAD relaxed them, and then, with every mass set to 25 u, melted the middle of the stack at 5000 K, held it at 3200 K for 4.5 ps, cooled it to 1400 K in 9 ps and then to 100 K, and relaxed it. r²SCAN at 500 eV (PAW, Γ point, dipole correction) then relaxed it for up to 12 steps, towards 0.12 eV/Å. Atoms tagged 0 stayed where the potentials put them, and those tagged 2 moved as one body. The undoped stacks' and crystalline oxides' values were calculated beforehand in the DFT code, with the same PAW files. A threshold shift is the vacuum step of a blank, which is the same stack with a layer of HfO₂, less this stack's.", "check_against_measurements": "This method missed its check: for six elements, differences between mean shifts were 0.32 V off, where 0.25 was allowed and predicting no change gives 0.44. That supports a large change's direction, and not its size. The other quantities are unchecked.", "limits": "There is no silicon channel, gate metal or fixed charge, and the layer was put at the interface by hand. The potentials have no explicit long-range electrostatics. PET-MAD's energies favour large dipoles more than r²SCAN's do, so it probably exaggerates differences between layers. The slab's free faces can set its gap. The melt's height is fixed by an assumed volume for each oxide, which the added thickness mostly repeats.", "note": "This is one small glass. Its step scatters from glass to glass by 0.6 to 1.2 V, depending on the layer, so only the mean of many is a prediction. A state's shares are as the DFT code divides it among the atoms, and another division would give other shares.", "zero_of_the_shifts": "The blank only adds HfO₂ to HfO₂, which should shift nothing, yet its vacuum step lies 0.26 ± 0.05 V from that of the stack with no layer, for an unknown cause. So the zero of these shifts is unsure by about that much, and those from the blank were mostly more negative than the measured ones.", "threshold_shift_of_all_cells_V": {"mean": -0.512, "standard_error": 0.077, "cells": 128, "mean_from_the_stack_with_no_layer": -0.247}, "r2SCAN": {"vacuum_step_hafnia_less_silica_eV": -1.786, "slab_gap_eV": 3.535, "highest_filled_state_shares": {"Si": 0.03, "O": 0.94, "Hf": 0.0, "La": 0.02, "Mg": 0.01}, "lowest_empty_state_shares": {"Si": 0.0, "O": 0.42, "Hf": 0.54, "La": 0.04, "Mg": 0.0}, "threshold_shift_V": 0.181, "largest_force_left_eV_per_angstrom": 0.104, "dopants": {"La": {"effective_coordination_number": 5.01, "oxygen_bond_angstrom": 2.389, "share_of_its_oxygens_on_Si": 0.64, "share_of_its_oxygens_on_Hf": 0.5}, "Mg": {"effective_coordination_number": 4.4, "oxygen_bond_angstrom": 2.003, "share_of_its_oxygens_on_Si": 0.67, "share_of_its_oxygens_on_Hf": 0.4}}, "Si_O_Si_bridges": 38, "oxygens_on_one_Si": 20, "O_O_bonds": 0}, "structure_from_the_learned_potentials": {"cell_angstrom": [10.5, 10.5, 29.0], "elements": "Si Si O O Si O O Si O Si Si Si O O O O Si Si O O O O Si O O O O O Si O Si O O O O O Si O Si O Si O O O O O O O O O Si O Si Si Si Si O Si O O O O O Si Si O O O O O O Si O Hf O Hf O O O O O O O O O Hf O Hf Hf O O O O O O Hf Hf O Hf Hf O O O O O O Hf Hf O Hf Hf Hf O O Hf O Hf O O Hf O Hf O O Hf Hf O Hf O O O O O O Hf O O O O Hf O Hf O O La La La O O O O O O O O Mg O La O Mg Mg Mg", "tags": "011000010001101000101101010110100101011010111000000101110001111011010101222121111121211212211212111121122221112122212222222212112221112211221111111111111111111111", "positions_angstrom": [[4.136, 7.156, 6.455], [2.432, 1.732, 15.299], [7.623, 2.078, 11.127], [8.192, 3.64, 8.773], [0.783, 10.255, 6.107], [3.46, 0.611, 9.139], [5.888, 6.121, 8.674], [4.164, 6.282, 11.999], [10.328, 5.417, 8.052], [1.398, 2.364, 6.601], [1.23, 7.497, 6.026], [6.766, 6.748, 13.188], [10.043, 8.503, 13.613], [1.045, 3.868, 6.177], [1.929, 3.708, 9.525], [9.166, 0.664, 8.972], [3.33, 0.616, 7.532], [4.938, 7.411, 9.07], [5.853, 5.998, 12.117], [4.761, 0.127, 6.992], [6.188, 0.912, 16.112], [7.688, 3.341, 13.653], [5.347, 4.935, 7.652], [3.572, 0.064, 11.733], [4.253, 4.158, 8.561], [6.394, 6.366, 14.747], [7.31, 9.97, 7.208], [1.388, 6.442, 9.947], [9.915, 6.913, 13.521], [4.71, 5.647, 6.336], [8.598, 2.353, 9.843], [0.608, 2.029, 7.982], [0.932, 1.259, 5.472], [1.496, 1.32, 10.53], [3.703, 7.352, 8.014], [3.666, 5.099, 11.008], [5.804, 9.42, 7.276], [3.903, 2.538, 10.737], [7.668, 1.921, 12.902], [8.168, 1.87, 6.826], [0.899, 2.481, 9.553], [9.794, 10.191, 6.703], [7.998, 9.544, 11.36], [6.174, 1.13, 13.361], [0.838, 8.758, 11.216], [0.265, 6.257, 5.583], [1.03, 7.616, 7.656], [5.348, 8.243, 6.208], [2.071, 10.156, 7.125], [5.714, 8.797, 8.78], [7.937, 3.423, 7.2], [10.035, 2.857, 10.315], [8.584, 0.428, 7.45], [3.111, 1.112, 10.639], [3.48, 3.916, 9.966], [1.337, 7.216, 11.352], [6.418, 3.913, 7.023], [10.377, 4.962, 6.49], [2.784, 7.264, 5.598], [4.677, 7.537, 10.65], [10.231, 6.205, 14.963], [8.828, 0.944, 13.301], [1.687, 1.142, 14.036], [0.256, 6.779, 8.821], [5.258, 0.907, 14.762], [8.368, 6.384, 13.172], [2.973, 2.084, 6.902], [9.535, 7.613, 9.361], [0.846, 8.879, 5.256], [0.371, 6.352, 12.353], [8.918, 4.305, 6.245], [8.533, 8.884, 16.631], [3.634, 0.418, 23.68], [10.253, 7.416, 22.217], [6.12, 2.167, 21.916], [9.209, 5.547, 19.126], [6.117, 5.666, 21.924], [9.776, 7.241, 20.051], [2.32, 5.602, 16.337], [4.695, 3.929, 20.13], [4.548, 9.918, 14.773], [5.704, 4.505, 16.455], [0.868, 9.164, 21.924], [9.617, 4.717, 17.247], [0.866, 5.667, 21.93], [5.598, 7.465, 18.184], [5.038, 7.881, 19.998], [2.34, 2.167, 23.308], [5.898, 0.509, 18.047], [8.882, 3.915, 23.685], [8.843, 2.172, 21.721], [7.104, 6.142, 18.603], [10.096, 0.392, 19.963], [3.596, 2.174, 21.724], [4.984, 2.31, 18.182], [10.253, 3.916, 22.214], [3.594, 2.14, 19.671], [0.988, 5.801, 18.513], [0.884, 7.04, 16.509], [9.046, 2.187, 19.525], [6.118, 9.165, 21.921], [7.874, 9.015, 15.203], [10.04, 3.95, 20.071], [3.594, 9.164, 21.728], [3.631, 3.916, 23.683], [8.84, 5.665, 21.728], [2.339, 5.665, 23.313], [3.26, 9.192, 19.627], [10.492, 2.167, 18.023], [5.869, 4.254, 18.446], [2.339, 9.165, 23.312], [0.845, 0.228, 17.986], [8.882, 0.419, 23.675], [8.88, 7.416, 23.687], [7.588, 9.165, 23.309], [1.735, 8.89, 17.982], [10.256, 0.417, 22.208], [6.441, 3.915, 23.734], [3.591, 5.665, 21.727], [7.59, 2.167, 23.305], [3.63, 7.415, 23.682], [5.006, 0.417, 22.21], [6.443, 0.418, 23.734], [1.191, 3.915, 23.74], [0.992, 3.926, 17.474], [7.588, 5.665, 23.311], [2.303, 3.595, 19.022], [4.239, 5.687, 15.548], [1.193, 0.417, 23.735], [1.19, 7.418, 23.744], [6.44, 7.417, 23.737], [4.505, 9.437, 17.951], [4.793, 0.419, 20.045], [2.416, 7.466, 20.07], [5.002, 3.916, 22.209], [8.842, 9.162, 21.726], [2.273, 0.568, 19.438], [4.329, 5.816, 18.381], [0.868, 2.168, 21.921], [5.003, 7.414, 22.211], [9.346, 7.558, 17.142], [2.783, 5.632, 19.678], [9.525, 10.042, 17.245], [3.94, 5.826, 13.643], [5.868, 9.709, 11.281], [8.055, 4.734, 15.318], [8.627, 9.097, 19.521], [6.425, 8.341, 13.121], [4.039, 1.98, 14.969], [1.788, 3.078, 15.896], [2.278, 0.61, 16.544], [1.851, 8.272, 15.366], [7.699, 3.634, 18.932], [2.789, 7.32, 12.114], [4.668, 7.518, 16.287], [5.948, 8.504, 15.042], [7.546, 0.843, 19.067], [1.795, 9.583, 13.263], [7.099, 8.922, 17.613], [3.261, 9.244, 16.343], [9.58, 9.226, 10.328], [8.447, 9.574, 13.337]]}, "structure_after_r2SCAN": {"cell_angstrom": [10.5, 10.5, 29.0], "elements": "Si Si O O Si O O Si O Si Si Si O O O O Si Si O O O O Si O O O O O Si O Si O O O O O Si O Si O Si O O O O O O O O O Si O Si Si Si Si O Si O O O O O Si Si O O O O O O Si O Hf O Hf O O O O O O O O O Hf O Hf Hf O O O O O O Hf Hf O Hf Hf O O O O O O Hf Hf O Hf Hf Hf O O Hf O Hf O O Hf O Hf O O Hf Hf O Hf O O O O O O Hf O O O O Hf O Hf O O La La La O O O O O O O O Mg O La O Mg Mg Mg", "tags": "011000010001101000101101010110100101011010111000000101110001111011010101222121111121211212211212111121122221112122212222222212112221112211221111111111111111111111", "positions_angstrom": [[4.136, 7.156, 6.455], [2.482, 2.044, 15.044], [7.584, 2.154, 11.048], [8.192, 3.64, 8.773], [0.783, 10.255, 6.107], [3.46, 0.611, 9.139], [5.888, 6.121, 8.674], [4.195, 6.39, 11.929], [10.328, 5.417, 8.052], [1.398, 2.364, 6.601], [1.23, 7.497, 6.026], [6.79, 6.927, 13.061], [10.09, 8.723, 13.451], [1.045, 3.868, 6.177], [1.928, 3.744, 9.523], [9.166, 0.664, 8.972], [3.33, 0.616, 7.532], [4.938, 7.411, 9.07], [5.894, 6.11, 12.038], [4.761, 0.127, 6.992], [6.236, 1.207, 15.931], [7.648, 3.566, 13.494], [5.347, 4.935, 7.652], [3.664, 0.134, 11.696], [4.253, 4.158, 8.561], [6.437, 6.597, 14.632], [7.31, 9.97, 7.208], [1.432, 6.479, 9.906], [9.946, 7.133, 13.396], [4.71, 5.647, 6.336], [8.615, 2.373, 9.814], [0.608, 2.029, 7.982], [0.932, 1.259, 5.472], [1.528, 1.356, 10.536], [3.703, 7.352, 8.014], [3.686, 5.164, 10.987], [5.804, 9.42, 7.276], [3.921, 2.594, 10.719], [7.66, 2.118, 12.798], [8.168, 1.87, 6.826], [0.914, 2.504, 9.552], [9.794, 10.191, 6.703], [8.077, 9.715, 11.264], [6.185, 1.325, 13.208], [0.922, 8.868, 11.079], [0.265, 6.257, 5.583], [1.03, 7.616, 7.656], [5.348, 8.243, 6.208], [2.071, 10.156, 7.125], [5.714, 8.797, 8.78], [7.937, 3.423, 7.2], [10.046, 2.851, 10.313], [8.584, 0.428, 7.45], [3.143, 1.173, 10.619], [3.478, 3.972, 9.964], [1.386, 7.32, 11.271], [6.418, 3.913, 7.023], [10.377, 4.962, 6.49], [2.784, 7.264, 5.598], [4.661, 7.591, 10.628], [10.285, 6.486, 14.854], [8.839, 1.183, 13.243], [1.775, 1.423, 13.774], [0.256, 6.779, 8.821], [5.279, 1.168, 14.6], [8.4, 6.604, 13.063], [2.973, 2.084, 6.902], [9.539, 7.608, 9.379], [0.846, 8.879, 5.256], [0.369, 6.498, 12.252], [8.918, 4.305, 6.245], [8.612, 9.211, 16.449], [3.739, 0.789, 23.469], [10.359, 7.786, 22.006], [6.225, 2.537, 21.706], [9.306, 5.9, 18.924], [6.223, 6.036, 21.713], [9.89, 7.596, 19.87], [2.393, 5.898, 16.211], [4.79, 4.287, 19.939], [4.587, 10.182, 14.638], [5.81, 4.764, 16.322], [0.974, 9.535, 21.714], [9.709, 5.035, 17.064], [0.972, 6.038, 21.719], [5.695, 7.815, 18.002], [5.142, 8.239, 19.811], [2.446, 2.538, 23.098], [6.008, 0.837, 17.87], [8.988, 4.286, 23.474], [8.948, 2.542, 21.51], [7.207, 6.504, 18.414], [10.222, 0.766, 19.768], [3.701, 2.544, 21.514], [5.118, 2.656, 18.013], [10.359, 4.287, 22.003], [3.702, 2.501, 19.458], [1.061, 6.151, 18.329], [0.951, 7.355, 16.364], [9.176, 2.553, 19.314], [6.224, 9.536, 21.71], [7.92, 9.252, 15.033], [10.171, 4.313, 19.871], [3.7, 9.535, 21.517], [3.737, 4.286, 23.472], [8.946, 6.036, 21.518], [2.445, 6.036, 23.102], [3.348, 9.558, 19.422], [10.597, 2.511, 17.804], [5.989, 4.606, 18.295], [2.445, 9.535, 23.101], [0.949, 0.59, 17.746], [8.988, 0.789, 23.464], [8.986, 7.787, 23.476], [7.694, 9.535, 23.098], [1.826, 9.245, 17.808], [10.362, 0.787, 21.997], [6.546, 4.285, 23.524], [3.696, 6.036, 21.516], [7.696, 2.538, 23.094], [3.736, 7.786, 23.471], [5.112, 0.787, 22.0], [6.549, 0.789, 23.524], [1.296, 4.285, 23.53], [1.103, 4.27, 17.249], [7.694, 6.035, 23.101], [2.423, 3.945, 18.783], [4.337, 5.944, 15.453], [1.299, 0.788, 23.524], [1.296, 7.789, 23.534], [6.546, 7.787, 23.526], [4.596, 9.774, 17.762], [4.902, 0.775, 19.847], [2.53, 7.819, 19.865], [5.108, 4.286, 21.998], [8.948, 9.533, 21.516], [2.39, 0.941, 19.195], [4.435, 6.158, 18.195], [0.974, 2.538, 21.71], [5.109, 7.784, 22.0], [9.423, 7.9, 17.014], [2.871, 5.99, 19.469], [9.629, 10.386, 16.991], [4.002, 5.968, 13.575], [5.954, 9.865, 11.123], [8.136, 4.953, 15.148], [8.782, 9.457, 19.303], [6.421, 8.51, 12.963], [4.1, 2.283, 14.767], [1.842, 3.389, 15.652], [2.338, 0.931, 16.297], [1.92, 8.566, 15.22], [7.825, 4.023, 18.795], [2.803, 7.405, 12.07], [4.742, 7.811, 16.131], [5.989, 8.762, 14.861], [7.679, 1.22, 18.838], [1.836, 9.794, 13.108], [7.196, 9.289, 17.451], [3.337, 9.556, 16.171], [9.639, 9.286, 10.235], [8.514, 9.811, 13.199]]}, "run_times": ["melt and quench of 2 cells with the learned potential PET-MAD, 64 runs (162 atoms): 2,331 to 4,431 s each on 4 vCPUs (AMD EPYC, Intel Xeon).", "r²SCAN relaxation, 128 runs (162 atoms): 132 to 919 s each on 16 vCPUs (AMD EPYC, Intel Xeon).", "HSE06 single point, 4 runs (162 atoms): 407 to 680 s each on 16 vCPUs (AMD EPYC, Intel Xeon)."]}